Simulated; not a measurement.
{"subject": "Diffusion of one Rh adatom on Si(111), with one H on each top Si atom", "series": ["Adatoms on Si(111), with one H on each top Si atom, in which the adatom changes"], "substrate": "The cell has H₁₈Si₅₄ and one adatom, in 11.53 × 11.53 Å at 120°, and is 25.5 Å high. The slab was cut from the bulk crystal, with 3 bilayers and an H-capped back. The lowest bilayer and its H are held. Its lattice constants are r²SCAN+rVV10's. The clean slab was relaxed in each semilocal method, also from one random shake, which found nothing lower by over 0.02 eV.", "method": {"r²SCAN+rVV10": "Plane-wave PAW in the DFT code, with a cutoff of 510 eV (the middle of a smooth one), 2 × 2 k-points centred on Γ, Gaussian smearing of 0.01 eV extrapolated to zero, and a dipole correction. Spin is collinear, with a free moment. Each site and saddle is converged to 0.03 eV/Å on DFT's own forces, and each saddle's DFT curvature along its path is negative or nearly zero, unless a doubt says otherwise. Forces had an SCF tolerance of 1e-6 eV an atom, which is looser than the default. Each energy had the default, and the program's search for lower electronic states.", "rev-vdW-DF2": "Converged in the same way in the same cell, with a cutoff of 510 eV. Its points began at r²SCAN+rVV10's, and it had no search of its own for other sites or paths.", "PBEsol": "Converged in the same way in the same cell, with a cutoff of 510 eV. Its points began at r²SCAN+rVV10's, and it had no search of its own for other sites or paths.", "HSE06+D3(BJ)": "Single points on r²SCAN+rVV10's structures, at 510 eV, with the search for lower electronic states. D3 has its published weights, under which its coefficients can jump along a path, so the barriers are HSE06's without it. Only each route's highest saddle was repeated.", "search": "The learned potential PET-MAD-S v1.6.0, corrected to this case's 66 r²SCAN+rVV10 points, proposed the structures. From 8 unlike places it found 3 sites and traced 3 paths between sites. Exchange with the surface's atoms isn't covered. Every energy here is DFT's, but which sites a saddle joins, and the stability of each point in other directions, rest on that corrected potential. Two uncorrected potentials also relaxed starts on and between the surface's caps. DFT tried 2 proposals of theirs, which gave no site under the lowest until then. Further rounds let routes stop at minima beneath the surface that lie above the lowest site, but DFT converged no lower route, so the sites and routes are the earlier rounds'.", "left_out": "The energies have no zero-point or thermal part, and no spin–orbit coupling. The cell is neutral, and the surface has no defects but those named."}, "known_errors": ["Against 87 measured barriers on flat faces, mostly of metals, r²SCAN+rVV10's median error is 26% (0.08 eV), more often too high than too low, which misses our mark of 20%. Between cases that share an adatom or a substrate and differ by over 0.1 eV, it has the right order in 169 of 186 pairs, with a mean error of 47% of the mean difference. The measurements have errors too, and those of different laboratories sometimes differ severalfold. Only 9 of them aren't on metals (Ge(001), Si(001), TiO2(110), graphene), and there the median error is 31% (0.09 eV), or 26% in PBEsol.", "Against 26 measured adsorption energies of metal atoms, nearly all on metals, r²SCAN+rVV10's median error is 26% (0.53 eV; always guessing the measured median gives 15%), and it binds too strongly in 21. That misses our mark of 10%.", "A harder search from other starts, begun on another potential, was made for 19 random cases of this sort (4 slower ones, on the less symmetric faces above all, had not ended, and may do worse). It changed 1 of 18 barriers by over 0.03 eV (+0.12 eV), and 3 more had a value in only one of the searches. Rearranged structures are only met by chance, and it met one over 0.1 eV below the usual search's lowest in 4 of those cases. In one its lowest site was 0.1 eV (3%) lower.", "Thicker or wider slabs of this sort weren't tried with an adatom."], "meanings": "An adsorption energy is from the clean slab and the free atom, and is negative where the atom binds. A barrier for hopping is the highest saddle on the lowest route that was found from the adatom's lowest site to a copy of it, less that site's energy. A structure counts as rearranged, and not as a site, if an atom of the slab has left its place, or if the adatom lies over 2 Å below where it would touch the slab from above (by covalent radii). Hydrogen isn't counted in that height, and at a site the hydrogens may have turned, and one may have left its atom, by up to 4.2 Å.", "doubts": ["Some of these results are doubtful; see the notes after them."], "energies_eV": {"adsorption energy": {"r²SCAN+rVV10": -4.577, "rev-vdW-DF2": -4.839, "PBEsol": -5.76, "HSE06+D3(BJ)": -4.052}, "adsorption energy in a structure with a surface bond to H opened": {"r²SCAN+rVV10": -3.425, "rev-vdW-DF2": -3.69}, "adsorption energy in the rearranged structure": {"r²SCAN+rVV10": -4.626}}, "not_found": ["The barrier for hopping in the easiest direction isn't given in r²SCAN+rVV10, rev-vdW-DF2, PBEsol and HSE06, as r²SCAN+rVV10's lowest route climbs out of the top bilayer, in which the atom lies. That route's top lies 1.19, 1.19, 1.23 and 0.90 eV above the site."], "agreement_between_methods": ["The adsorption energy spans 1.708 eV among these 4 methods, or 36% of their mean size.", "The adsorption energy in a structure with a surface bond to H opened spans 0.265 eV among these 2 methods, or 7% of their mean size.", "They agree on the sign of each energy that more than one of them gives."], "sites_and_saddles_in_r²SCAN+rVV10": {"lowest site": {"nearest_neighbours_A": "2 Si at 2.34, 2 Si at 2.38, 1 Si at 2.39, 1 Si at 2.43", "height_over_the_clean_slab's_outermost_atom_A": -1.41, "most_displaced_atom_of_the_slab": "H, by 0.47 Å", "adatom's_Hirshfeld_moment_muB": 0.13, "cell's_moment_muB": 0.5, "atoms_around_the_adatom_A": "Rh 0.00 0.00 0.00; Si -2.07 1.10 0.06; Si -0.08 -2.34 0.06; Si 0.05 2.24 -0.79; Si 1.97 -1.08 -0.79; Si 2.07 1.19 0.05; Si -1.99 -1.15 -0.81; H -0.12 -2.65 1.53; H -2.35 1.22 1.53; H 2.32 1.34 1.52; Si 0.01 2.22 -3.15; Si 1.93 -1.11 -3.15; Si -1.93 -1.12 -3.17; Si 0.00 0.00 -3.95"}, "saddle of the hop, whose barrier isn't given": {"nearest_neighbours_A": "2 H at 1.80, 2 Si at 2.33, 1 Si at 2.52", "height_over_the_clean_slab's_outermost_atom_A": -0.43, "most_displaced_atom_of_the_slab": "H, by 0.25 Å", "adatom's_Hirshfeld_moment_muB": 0.62, "cell's_moment_muB": 1.0, "highest_filled_and_lowest_empty_level_at_the_sampled_k_points_from_the_vacuum_eV": {"r²SCAN+rVV10": [-4.77, -4.42], "HSE06+D3(BJ)": [-5.03, -3.92]}, "adatom's_rough_share_of_the_motion_along_the_path": 0.81, "atoms_around_the_adatom_A": "Rh 0.00 0.00 0.00; H -0.38 -1.70 0.45; H 1.28 1.19 0.45; Si 1.44 1.41 -1.17; Si -0.51 -1.95 -1.17; Si 1.47 -0.85 -1.86; H -2.36 1.36 0.45; Si -2.34 1.35 -1.06; Si -0.48 2.52 -1.88; Si -2.43 -0.84 -1.88; H 3.36 -1.94 0.43; Si 3.37 -1.95 -1.06"}, "rearranged structure": {"energy_over_the_lowest_site_eV": -0.049, "place": "beneath the surface", "nearest_neighbours_A": "1 Si at 2.42, 2 Si at 2.43, 1 Si at 2.49, 2 Si at 2.68, 1 Si at 2.69, 3 Si at 2.75", "height_over_the_clean_slab's_outermost_atom_A": -3.88, "most_displaced_atom_of_the_slab": "Si, by 0.10 Å", "adatom's_Hirshfeld_moment_muB": 0.4, "cell's_moment_muB": 1.0, "atoms_around_the_adatom_A": "Rh 0.00 0.00 0.00; Si -1.99 1.15 -0.75; Si 0.01 -2.31 -0.75; Si 2.00 1.15 -0.76; Si 0.00 0.00 2.49; Si -1.92 -1.11 -1.52; Si 0.01 2.21 -1.52; Si 1.92 -1.11 -1.52; Si 1.92 1.11 1.63; Si -1.92 1.11 1.63; Si 0.00 -2.22 1.63; H 0.00 0.00 3.98"}, "structure with a surface bond to H opened": {"found": "Apart from the search, by a relaxation that began with the atom inside such a bond. Here one Si–H bond has gone from 1.50 to 2.78 Å, with that H 1.55 Å from the adatom. Any other method relaxed this structure.", "nearest_neighbours_A": "1 H at 1.55, 1 H at 1.87, 1 Si at 2.30, 1 Si at 2.31, 1 Si at 2.44", "height_over_the_clean_slab's_outermost_atom_A": -0.34, "most_displaced_atom_of_the_slab": "H, by 1.91 Å, with its neighbours 1 Rh at 1.55 Å", "adatom's_Hirshfeld_moment_muB": 0.5, "atoms_around_the_adatom_A": "Rh 0.00 0.00 0.00; H -0.34 1.21 0.90; H 1.82 0.13 0.39; Si -1.94 0.30 -1.19; Si 1.94 0.32 -1.22; Si -0.05 1.49 -1.93; H -0.03 -2.98 0.32; Si -0.04 -2.98 -1.18; Si 1.90 -1.90 -1.96; Si -1.97 -1.89 -1.96; H -0.01 3.69 0.32; Si -0.02 3.69 -1.17"}}, "clean_surface": {"band_edges_on_a_Γ_centred_3x3_mesh_from_the_vacuum_eV": {"r²SCAN+rVV10": [-4.92, -3.63], "HSE06+D3(BJ)": [-5.15, -3.44]}, "the_same_at_the_k_points_of_the_adatom's_runs,_which_can_miss_the_edges": {"r²SCAN+rVV10": [-4.92, -3.63], "HSE06+D3(BJ)": [-5.15, -3.44]}}, "free_atom": {"moment_muB": {"r²SCAN+rVV10": 3.0, "rev-vdW-DF2": 3.0, "PBEsol": 3.0, "HSE06+D3(BJ)": 3.0}}, "notes_on_the_results": {"doubts": ["The search's lowest site opens no bond of the surface's caps. A separate start, with the atom inside one of the surface's bonds to H, ended with one Si–H bond open, 1.15 eV higher in r²SCAN+rVV10. That is only a local minimum, and other such structures, which can be far lower, weren't sought.", "The search met a structure in which the atom has gone beneath the surface, or displaced or reacted with its atoms, and which is 0.05 eV lower in r²SCAN+rVV10. So any barriers are those of a metastable adatom, and the barrier to that structure, which wasn't calculated, may be lower.", "In r²SCAN+rVV10 a path between sites that is lower than the hop leads down into a rearranged structure, on the corrected potential. It wasn't counted as a hop, so the atom may well sink or react before it hops, and no rates are given.", "At the lowest site the atom lies within the top layers, with six or more of their atoms around it, so it is no ordinary adatom.", "In r²SCAN+rVV10 the lowest site and rearranged structure have partly filled or nearly touching levels, so the energy and moment there may depend on the cell and the k-mesh, and no polaron was sought.", "In HSE06+D3(BJ) the lowest site has partly filled or nearly touching levels, so the energy and moment there may depend on the cell and the k-mesh, and no polaron was sought."]}, "run_times": ["r²SCAN+rVV10 relaxation of a clean slab (72 atoms): 49 s on 16 vCPUs (AMD EPYC).", "search for sites and paths on the learned potential PET-MAD-S v1.6.0 (73 atoms): 326 s on 8 vCPUs (AMD EPYC).", "r²SCAN+rVV10 single points that steer the search in the DFT code, 10 runs (73 atoms): 45 to 274 s each on 16 vCPUs (AMD EPYC, Intel Xeon).", "search for sites and paths on the learned potential PET-MAD-S v1.6.0, corrected to the DFT points so far, 9 runs (73 atoms): 216 to 632 s each on 8 vCPUs (AMD EPYC).", "r²SCAN+rVV10 points that settle a minimum, and its search for lower states, in the DFT code, 4 runs (73 atoms): 302 to 876 s each on 16 vCPUs (AMD EPYC, Intel Xeon).", "r²SCAN+rVV10 points that settle a saddle, and its search for lower states, in the DFT code, 5 runs (73 atoms): 265 to 832 s each on 16 vCPUs (AMD EPYC 9755, Intel Xeon).", "search for sites between the caps, on the learned potential PET-MAD-S v1.6.0 (73 atoms): 35 s on 16 vCPUs (Intel Xeon).", "search for sites between the caps, on the learned potential PET-OMat-S v1.0.0 (73 atoms): 35 s on 16 vCPUs (AMD EPYC).", "r²SCAN+rVV10 single point of a clean slab, with the search for lower states, in the DFT code (72 atoms): 60 s on 16 vCPUs (AMD EPYC).", "r²SCAN+rVV10 states of a free atom in the DFT code (1 atoms): 51 s on 8 vCPUs (AMD EPYC).", "r²SCAN+rVV10 single point of a clean slab, for its band edges, in the DFT code (72 atoms): 6 s on one H200.", "r²SCAN+rVV10 points that settle a minimum, and its search for lower states, in the DFT code (73 atoms): 71 s on one H100.", "rev-vdW-DF2 relaxation of a clean slab, 2 runs (72 atoms): 23 to 64 s each on 16 vCPUs (AMD EPYC).", "rev-vdW-DF2 points that settle a minimum, and its search for lower states, in the DFT code (73 atoms): 76 s on one H100.", "PBEsol relaxation of a clean slab, 2 runs (72 atoms): 12 to 44 s each on 16 vCPUs (AMD EPYC).", "PBEsol points that settle a minimum, and its search for lower states, in the DFT code (73 atoms): 73 s on one H100.", "r²SCAN+rVV10 single points for the adatom's vibrations in the DFT code, 2 runs (73 atoms): 135 to 213 s each on 16 vCPUs (AMD EPYC, Intel Xeon).", "rev-vdW-DF2 single point of a clean slab, with the search for lower states, in the DFT code (72 atoms): 39 s on 16 vCPUs (AMD EPYC).", "rev-vdW-DF2 states of a free atom in the DFT code (1 atoms): 38 s on 8 vCPUs (AMD EPYC).", "rev-vdW-DF2 points that settle a minimum, and its search for lower states, in the DFT code (73 atoms): 535 s on 16 vCPUs (Intel Xeon).", "rev-vdW-DF2 points that settle a saddle, and its search for lower states, in the DFT code, 2 runs (73 atoms): 233 to 565 s each on 16 vCPUs (AMD EPYC, AMD EPYC 9755).", "PBEsol single point of a clean slab, with the search for lower states, in the DFT code (72 atoms): 54 s on 16 vCPUs (AMD EPYC).", "PBEsol states of a free atom in the DFT code (1 atoms): 18 s on 8 vCPUs (AMD EPYC).", "PBEsol points that settle a minimum, and its search for lower states, in the DFT code (73 atoms): 309 s on 16 vCPUs (Intel Xeon).", "PBEsol points that settle a saddle, and its search for lower states, in the DFT code, 2 runs (73 atoms): 196 to 363 s each on 16 vCPUs (Intel Xeon).", "HSE06+D3(BJ) single point of a clean slab, with the search for lower states, in the DFT code (72 atoms): 23 s on one H100.", "HSE06+D3(BJ) states of a free atom in the DFT code (1 atoms): 57 s on 8 vCPUs (AMD EPYC).", "HSE06+D3(BJ) single point of a clean slab, for its band edges, in the DFT code (72 atoms): 10 s on one H100.", "HSE06+D3(BJ) single points, with the search for lower states, in the DFT code (73 atoms): 702 s on 32 vCPUs (Intel Xeon)."]}